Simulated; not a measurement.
{"formula": "BiCoOsO6", "space_group": "P312", "property": "relaxed structure and formation energy", "method": {"name": "r²SCAN+U (U = 2.3 eV on Co)", "program": "dft", "known_error": "On oxides and halides with a U in our tests, it missed measured formation enthalpies by 0.03 eV per atom and volumes by 1% on average. Its competing phases and elements may have used any of our builds. Put on one zero, their energies agreed within 0.13 meV per atom in nine of ten, but about one magnetic run in fifty ended in another state."}, "notes": ["A learned potential took the relaxation's first steps, and DFT finished it. No distortion of lower symmetry was looked for, except any that an order of spins or orbitals brings, so the crystal may be unstable against one.", "The values with spin–orbit coupling rest on a further run, with no atom moved and the spins started along c. All the others leave it out. In our tests on four compounds of Pb, formation energies lay 0.12 eV per atom below measured enthalpies on average without the coupling, and 0.03 below with it.", "The hull is built from a list of measured and predicted phases of these elements, in the same method. Most of those were relaxed by a learned potential and then loosely by DFT, which in a few left the potential's cell as it was.", "The energies of the metals with a U, and of O₂, F₂ and Cl₂, each have a shift that is fitted to measured formation enthalpies.", "The states at the Fermi level are averaged over about 0.1 eV.", "Our list of phases has no other structure of this formula, so none was compared.", "The magnetic orders were compared without spin–orbit coupling, which is strong on Os, and can change which is lowest.", "r²SCAN+U can choose the wrong magnetic order, or give one to a crystal that really has none."], "caution": "Some of these results are doubtful; see the notes after them.", "values": {"formation_energy_eV_per_atom": -1.241, "energy_above_hull_meV_per_atom": 53, "band_gap_eV": 0.0, "states_at_fermi_level_per_eV_per_atom": 0.44, "unenhanced_sommerfeld_coefficient_mJ_per_K2_per_mol_of_atoms": 1.03, "density_g_per_cm3": 8.51, "volume_Å3_per_atom": 12.01, "magnetic_order": "ferromagnetic", "kind_of_order_is_decided_in_this_method": true, "net_moment_μB_per_formula_unit": 2.0, "formation_energy_with_spin_orbit_eV_per_atom": -1.191, "band_gap_with_spin_orbit_eV": 0.0, "states_at_fermi_level_with_spin_orbit_per_eV_per_atom": 0.28, "dimensions_of_bonding": 3, "is_polar": false, "nearest_neighbours_Å": {"Co–O": 1.9, "Os–O": 1.92, "Bi–O": 2.34}, "neighbours": {"Bi": "6 O at 2.34 Å [BiO₆ octahedron]", "Co": "6 O at 1.90 Å [CoO₆ octahedron, angles 81 to 95°]", "Os": "6 O at 1.92 Å [OsO₆ octahedron, angles 80 to 95°]", "O": "1 Co at 1.90 Å, 1 Os at 1.92 Å (Co–O–Os 100°) and 1 Bi at 2.34 Å"}, "shortest_distances_of_other_pairs_Å": {"Co–Os": 2.92, "Bi–Co": 3.81, "Bi–Os": 3.81}, "lowest_mixture_of_other_formulas": [{"formula": "Bi2Os2O9", "space_group": "Pbcn", "share_of_atoms": 0.481, "formation_energy_eV_per_atom": -1.3, "structure_is_by_analogy": true}, {"formula": "Co3O4", "space_group": "Fd-3m", "share_of_atoms": 0.259, "formation_energy_eV_per_atom": -1.309, "structure_is_from": "the Materials Project"}, {"formula": "Bi2OsO6", "space_group": "Pca2_1", "share_of_atoms": 0.167, "formation_energy_eV_per_atom": -1.337, "structure_is_by_analogy": true}, {"formula": "OsO4", "space_group": "C2/c", "share_of_atoms": 0.093, "formation_energy_eV_per_atom": -1.141, "structure_is_from": "the Materials Project"}], "energy_above_that_mixture_meV_per_atom": 53}, "structure": {"cell": {"a": 5.054, "c": 4.888}, "sites": [["Bi", "1a", 0, 0, 0], ["Co", "1d", "1/3", "2/3", 0.5], ["Os", "1f", "2/3", "1/3", 0.5], ["O", "6l", 0.0031, 0.3746, 0.2849]], "relaxed_in": "r²SCAN+U (U = 2.3 eV on Co)", "before_relaxation": {"source": "a calculated one from the Alexandria database", "space_group": "P312", "cell": {"a": 5.116, "c": 4.933}, "sites": [["Bi", "1a", 0, 0, 0], ["Co", "1d", "1/3", "2/3", 0.5], ["Os", "1f", "2/3", "1/3", 0.5], ["O", "6l", 0.0031, 0.3749, 0.2851]]}}, "notes_on_the_results": {"notes": ["Through its 6 O, Bi shares corners with 6 Co and 6 Os. Through its 6 O, Co shares edges with 3 Os, and corners with 6 Bi. Through its 6 O, Os shares edges with 3 Co, and corners with 6 Bi.", "The formation energy is relative to rhombohedral Bi, Co's fitted energy, hcp Os and O₂'s fitted energy.", "The Os ions lie on a symmetry axis and, by a rough count from the net moment, may have their d level partly filled. Uniform strains that split it led to no clearly lower state, but no run started from a Jahn–Teller distortion that alternates from ion to ion. So r²SCAN+U could have missed a gap that needs such a distortion, or an order of the orbitals or charges.", "Occupations of the d shells' natural orbitals, out of 1 for each spin, with U = 2.3 eV on Co: Co, majority 0.99, 0.98 × 2, 0.35 × 2 and minority 0.99 × 3, 0.32 × 2.", "The crystal comes out as a metal with its U, which suits insulators: a U favours moments, and an order of charges or orbitals that would open a gap can be missed."]}, "run_times": {"relaxation_and_ground_state": ["The learned potential PET-OMat, first guess at the structure, which DFT may not use (9 atoms): 9 s on 4 vCPUs (Intel Xeon).", "r²SCAN+U single point, 25 runs (9 atoms): from 14 s (96 k-points, spin-polarised) to 49 s (6×6×6 k-mesh, spin-polarised, light settings) on 4 vCPUs (Intel Xeon), summing to 14 min.", "r²SCAN+U single point, 16 runs (spin-polarised): from 6 s (18 atoms, 196 k-points, light settings) to 2.3 min (9 atoms, 1,100 k-points) on 16 vCPUs, summing to 9.8 min.", "r²SCAN+U search for the lowest filling of the orbitals, 2 runs (9 atoms, 3×3×3 k-mesh, spin-polarised, light settings): 99 s to 5.6 min each on 4 vCPUs (Intel Xeon).", "r²SCAN+U relaxation, 9 runs (spin-polarised): from 9 s (9 atoms, 8×8×8 k-mesh, 5 steps) to 16 min (36 atoms, 98 k-points, 24 steps) on 16 vCPUs, summing to 27 min.", "r²SCAN+U single point (9 atoms, 7×7×7 k-mesh, spin-polarised, light settings): 65 s on 4 vCPUs (Intel Xeon).", "r²SCAN+U single point (36 atoms, 192 k-points, spin-polarised): 4.1 min on 16 vCPUs (AMD EPYC).", "r²SCAN+U relaxation (36 atoms, 90 k-points, spin-polarised, 15 steps): 9.8 min on 16 vCPUs (AMD EPYC).", "r²SCAN+U single point with band energies, 3 runs (9 atoms, 10×10×10 k-mesh, spin-polarised): from 8 s (bands at 15 k-points) to 18 s (bands at 266 k-points) on 16 vCPUs (AMD EPYC), summing to 34 s.", "r²SCAN+U single point with density of states (9 atoms, 6×6×6 k-mesh, 12×12×12 k-mesh for the density of states, spin-polarised): 7 s on 16 vCPUs (AMD EPYC).", "r²SCAN+U+SOC single point with density of states (9 atoms, 6×6×6 k-mesh, 12×12×12 k-mesh for the density of states): 65 s on 16 vCPUs (Intel Xeon).", "Together these used 15 vCPU-hours."]}}